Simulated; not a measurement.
{"formula": "SnVO2", "space_group": "C2/m", "property": "magnetic moments under pressure", "method": {"name": "r²SCAN+U (U = 1 eV on V), from cells of slightly less and more volume with the shape and atoms relaxed, at 0 K", "program": "dft", "known_error": "In our tests of r²SCAN on three strongly magnetic metals, the net moment's fall with pressure was within 12% of the measured one in two of them, but three times too small in YFe₂, and in 29 crystals whose d ln m/d ln V was 1 or more, another meta-GGA found no magnetic order in half, and typically differed by a factor of two in the rest."}, "notes": ["The values leave out spin–orbit coupling.", "The remaining notes are on the crystal's structure and ground state.", "r²SCAN+U can choose the wrong magnetic order, or give one to a crystal that really has none.", "With a U, an order of the d orbitals can distort a crystal far more than it really does."], "caution": "The crystal's structure or ground state is in some doubt; see the notes after the results.", "structure": {"cell": {"a": 5.453, "b": 3.03, "c": 6.817, "beta": 104.52}, "sites": [["Sn", "2a", 0, 0, 0], ["V", "2d", 0, 0.5, 0.5], ["O", "4i", 0.1127, 0, 0.3468]], "relaxed_in": "r²SCAN+U (U = 1 eV on V)", "starting_structure": "a calculated one from the Alexandria database"}, "values": {"log_moment_slope_with_log_volume": 0.18, "hydrostatic_bulk_modulus_GPa": 136}, "ground_state": {"method": "r²SCAN+U", "program": "dft", "energy_above_hull_meV_per_atom": 110, "magnetic_order": "antiferromagnetic", "kind_of_order_is_decided_in_this_method": false}, "notes_on_the_results": {"notes": ["With 2% less and more volume (steps of 0.02 in ln V), and the shape and atoms relaxed, in the same magnetic order, the pressure changes by +2.83 and −2.61 GPa, which is a bulk modulus of 136 GPa. Each 1% of volume changes a by 0.43%, b by 0.31% and c by 0.27%, and the angles too.", "The integral of the spin density's size, which is 0.52 μB per atom, changes by −0.35% when squeezed and by +0.36% when stretched, so d ln m/d ln V is 0.18.", "The remaining notes are on the crystal's structure and ground state.", "The crystal's relaxation began in space group R-3m with 4 atoms in the primitive cell, and didn't keep that symmetry.", "The magnetic order is undecided, since the lowest states are too close to rank with confidence.", "The crystal comes out as a metal with its U, which suits insulators: a U favours moments, and an order of charges or orbitals that would open a gap can be missed."]}, "run_times": {"this_property": ["r²SCAN+U relaxation in a fixed cell, 9 runs (8 atoms, 800 k-points, spin-polarised): from 35 s to 1.7 min (both of those: 3 steps) on 16 vCPUs, summing to 9.7 min."]}}